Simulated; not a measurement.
{"formula": "Ca2YBiO6", "space_group": "R3", "property": "Bader charges", "method": {"name": "r²SCAN, with Bader's analysis of the density", "program": "our DFT code", "known_error": "In our tests on over 100 crystals, our DFT code's and VASP's mean charges of an element differed by 0.01 e in the median, and by about 0.3 e at most, in perchlorates, where our DFT code's match a calculation with all the electrons."}, "notes": ["A Bader charge is not an oxidation state: in a salt it's usually smaller, and in an alloy it also counts how the atoms share the space.", "Our own script averages the atoms' charges, and gives any maximum of the density on a bond between two like atoms of a non-metal or metalloid to those atoms.", "The values leave out spin–orbit coupling.", "The remaining notes are on the crystal's structure and ground state.", "The gap in r²SCAN is typically 20 to 30% too narrow, by our tests."], "structure": {"cell": {"a": 5.77, "c": 14.835}, "sites": [["Ca", "3a", 0, 0, 0], ["Ca", "3a", 0, 0, 0.4981], ["Y", "3a", 0, 0, 0.2212], ["Bi", "3a", 0, 0, 0.7152], ["O", "9b", 0.0594, 0.3415, 0.7849], ["O", "9b", 0.0678, 0.7001, 0.2893]], "relaxed_in": "r²SCAN", "starting_structure": "a calculated one from the Alexandria database"}, "values": {"mean_charges_e": {"Ca": 1.6, "Y": 2.23, "Bi": 2.58, "O": -1.33}, "mean_basin_volumes_Å3": {"Ca": 12.3, "Y": 12.5, "Bi": 12.8, "O": 15.4}}, "ground_state": {"method": "r²SCAN", "program": "our DFT code", "energy_above_hull_meV_per_atom": 0, "magnetic_order": "none"}, "run_times": {"this_property": ["Our DFT code, r²SCAN single point with Bader charges (10 atoms, 320 k-points): 18 s on 4 vCPUs (AMD EPYC)."]}}